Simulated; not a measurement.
{"formula": "NbCoNiGa", "space_group": "F-43m", "property": "magnetic ground state among collinear orders", "method": {"name": "r²SCAN", "program": "dft", "known_error": "On metals of V to Ni other than oxides and halides in our tests, it told rightly whether a magnet has a net moment or is an antiferromagnet in 82 of 96, made strong magnets' net moments 14% too large on average, and gave moments to 13 of 22 that have no magnetic order. Its competing phases and elements may have used any of our builds. Put on one zero, their energies agreed within 0.13 meV per atom in nine of ten, but about one magnetic run in fifty ended in another state."}, "notes": ["The moments are spins alone, and a site's is that within a sphere whose radius is about 0.4 of its atom's shortest bond.", "r²SCAN puts the magnetic metals Cr, Fe and Co too low in energy beside many of their compounds, so one that has been made can seem unstable, most of all where that element is among its competing phases.", "Plain r²SCAN's moments in the antiferromagnetic metals that we tested were about right where the measured ones are large, but 1 to 2 μB too high where those are about 2 μB or less. Plain r²SCAN also gives moments, small or large, to many metals that have no magnetic order."], "caution": "Some of these results are doubtful; see the notes after them.", "values": {"magnetic_order": "antiferromagnetic", "kind_of_order_is_decided_in_this_method": true, "net_moment_μB_per_formula_unit": 0.0, "site_moments_μB": {"Co": [1.45, -1.45], "Ni": [0.13, -0.13]}, "list_of_orders": [{"order": "the ground state's order (spins opposed in half of the Co–Co pairs at 4.21 Å and all at 5.95 Å)", "energy_meV_per_magnetic_atom": -33}, {"order": "spins opposed in 2/3 of the Co–Co pairs at 4.21 Å and 1/3 at 5.95 Å", "energy_meV_per_magnetic_atom": -2.8}, {"order": "parallel spins", "energy_meV_per_magnetic_atom": 0}, {"order": "spins opposed in 2/3 of the Co–Co pairs at 4.21 Å and none at 5.95 Å", "energy_meV_per_magnetic_atom": 5.0}]}, "structure": {"cell": {"a": 5.949}, "sites": [["Nb", "4a", 0, 0, 0], ["Co", "4c", 0.25, 0.25, 0.25], ["Ni", "4d", 0.75, 0.75, 0.75], ["Ga", "4b", 0.5, 0.5, 0.5]], "relaxed_in": "r²SCAN", "starting_structure": "a calculated one from the Open Quantum Materials Database"}, "ground_state": {"method": "r²SCAN", "program": "dft", "energy_above_hull_meV_per_atom": 63}, "notes_on_the_results": {"notes": ["By their coarse meshes of k-points, the list's energies can be several meV off.", "Spins are opposed in half of the Co–Co pairs at 4.21 Å and in all at 5.95 Å. The spins form alternating (111) layers, 3.4 Å apart.", "This is the lowest state found from five collinear starts. The list's distances and energies, per Co, are from rougher runs with fewer k-points, on the structure relaxed from parallel spins. With the two compared states relaxed and with the full k-points, this state lies 37 meV per Co below parallel spins. The list leaves out the state without moments, which lies at +245.", "In its magnetic order, a distortion strains the crystal by up to 0.5% and shifts atoms by up to 0.03 Å, which is averaged out in the structure that is given."]}}